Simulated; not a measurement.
{"formula": "TlGaP2S7", "space_group": "C2", "property": "refractive index and optical absorption", "method": {"name": "r²SCAN by independent particles, moved to HSE06's gap, without excitons, local fields, phonons or spin–orbit coupling", "program": "dft", "known_error": "In our tests on 54 crystals with direct gaps over 1.2 eV, it missed the refractive index measured below the gap by 3% on average, while Abbe numbers were about a quarter too high, and absorption near the edge was often only half the measured."}, "notes": ["Local fields, which are strong in a molecule or a molecular ion, would lower the index most along its bonds, and can halve the birefringence. If p, d or f levels of Tl form a band edge, spin–orbit coupling mixes them, which can brighten a weak or forbidden transition, though not one that parity forbids, and can shrink the spread between polarisations.", "The onsets share the error of HSE06's gap. In our tests on 150 semiconductors to which it gave 1 to 4 eV, HSE06 missed the measured gap by 0.3 eV on average, and was up to about 1 eV too narrow in ionic ones.", "The remaining notes are on the crystal's structure and ground state.", "The gap in r²SCAN is typically 20 to 30% too narrow, by our tests."], "structure": {"cell": {"a": 8.595, "b": 9.73, "c": 6.368, "beta": 96.75}, "sites": [["Tl", "2a", 0, 0, 0], ["Ga", "2b", 0, 0.5938, 0.5], ["P", "4c", 0.2023, 0.2521, 0.5777], ["S", "2b", 0, 0.1244, 0.5], ["S", "4c", 0.146, 0.4232, 0.7321], ["S", "4c", 0.166, 0.6265, 0.2182], ["S", "4c", 0.1837, 0.7721, 0.6793]], "relaxed_in": "r²SCAN", "starting_structure": "a calculated one from the Open Quantum Materials Database"}, "values": {"refractive_index_at_long_wavelengths": 2.38, "electronic_permittivity": 5.66, "refractive_index_at_589_nm": 2.51, "refractive_index_at_589_nm_by_polarisation": {"nearly perpendicular to the ab plane": 2.42, "along b": 2.52, "at 4° from a": 2.6}, "birefringence_at_long_wavelengths": 0.131, "birefringence_at_589_nm": 0.172, "abbe_number": 13, "onset_of_direct_absorption_at_1_per_μm_eV": 3.11, "onset_above_band_gap_eV": 0.23, "onset_of_direct_absorption_at_10_per_μm_eV": 3.4, "direct_absorption_at_589_nm_per_μm": 0, "efficiency_of_an_ideal_solar_cell_0.5_μm_thick_by_direct_absorption_percent": 3.5}, "ground_state": {"method": "r²SCAN", "program": "dft", "energy_above_hull_meV_per_atom": 38, "magnetic_order": "none"}, "notes_on_the_results": {"notes": ["Every transition is moved up by 0.68 eV, which makes the least direct gap 3.00 eV, as in HSE06. The band gap in HSE06 is 2.88 eV, and without phonons nothing is absorbed between the two.", "The transition across r²SCAN's least direct gap, at Γ, is weak: its Kane energy 2|p|²/m is 0.36 eV, as a mean over polarisations. The first transition at that point whose mean Kane energy is 1 eV or more lies 1.57 eV higher.", "Some polarisation reaches 1 per μm at 3.02 eV, and at 3.18 eV all of them do, a spread of 0.16 eV. The first polarisation lies at 47° from a and the last along b, 90° apart.", "Up to 10 eV, the mean ε₂, smoothed by 0.1 eV, has peaks of 9.4 at 5.9 eV and 7.3 at 8.4 eV.", "Sunlight (AM1.5G) offers 2.6 mA/cm² above the band gap of 2.88 eV, of which a film 500 nm thick on a mirror, with no reflection at its front, absorbs 1.5 by direct transitions. With only the radiative loss of a perfect absorber with that gap, a film's efficiency would be 3.5%."]}, "run_times": {"this_property": ["HSE06 single point with band energies (11 atoms, 36 k-points, bands at 7 k-points): 35 s on 16 vCPUs (Intel Xeon).", "r²SCAN single point with independent-particle optics (11 atoms, 75 k-points, 88 bands, k·p interpolation between the k-points): 82 s on 4 vCPUs (Intel Xeon).", "r²SCAN single point with independent-particle optics (11 atoms, 75 k-points, 1 k-point for the optics, 20 empty bands): 30 s on 4 vCPUs (Intel Xeon).", "Together these used 17 vCPU-minutes."]}}